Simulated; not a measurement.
{"formula": "NiSi", "space_group": "Pmmn", "property": "phonon-limited electrical resistivity", "method": {"name": "Harmonic phonons and their coupling to the electrons by linear response in r²SCAN, without spin–orbit coupling, and then the Boltzmann equation, whose result our own script scales to the converged plasma energy", "program": "dft", "known_error": "In our tests it gave 0.35 to 1.6 times the measured resistivities of 37 compounds, and typically 0.85 times."}, "notes": ["The mesh of phonons stands for a supercell 11 Å wide. The electrons' smearing of 0.4 eV, with which the phonons were calculated, can hide a weak charge-density wave. For the sums over the Fermi surface, the phonons and their coupling were interpolated onto a much denser mesh.", "The resistivity that is given without an axis is the inverse of the conductivity's mean over directions, the mean free path is a mean too, and the plasma energy a root mean square.", "In our tests on 20 superconductors, λ in r²SCAN was typically 1.5 times the value inferred from experiment.", "The remaining notes are on the crystal's structure and ground state.", "The measured crystal that matches it was made under high pressure, and may be only metastable at normal pressure.", "A real form can lie above another if it is made at high pressure or temperature. DFT can also misrank two forms, as r²SCAN puts rutile above anatase, and hcp Co above bcc."], "structure": {"origin_choice": 2, "cell": {"a": 2.963, "b": 3.272, "c": 4.669}, "sites": [["Ni", "2a", 0.25, 0.25, 0.1569], ["Si", "2a", 0.25, 0.25, 0.6566]], "relaxed_in": "r²SCAN", "starting_structure": "a measured one from the Crystallography Open Database"}, "values": {"resistivity_300K_microohm_cm": 9.6, "resistivity_by_axis_300K_microohm_cm": {"a": 12, "b": 11, "c": 7.1}, "resistivity_rise_300K_percent_per_K": 0.39, "resistivity_77K_microohm_cm": 1.2, "resistivity_of_8nm_wire_along_best_of_three_axes_300K_microohm_cm": 16, "current_weighted_mean_free_path_300K_nm": 15, "drude_lifetime_300K_fs": 20, "electronic_thermal_conductivity_by_wiedemann_franz_300K_W_per_m_K": 76, "plasma_energy_eV": 5.1, "plasma_energy_by_axis_eV": {"a": 5.0, "b": 4.8, "c": 5.5}, "root_mean_square_fermi_speed_1e6_m_per_s": 0.67, "states_of_both_spins_at_fermi_level_per_eV_per_atom": 0.25, "electron_phonon_coupling_lambda": 0.21, "transport_electron_phonon_coupling": 0.25, "phonon_energy_below_which_half_of_the_transport_coupling_lies_meV": 21, "phonon_energy_below_which_half_of_the_resistivity_at_77K_lies_meV": 15}, "measured": ["Measured on NiSi (Pnma): plasma energy 3.8 eV (Drude fit to optical constants).", "Measured on NiSi (Pnma): resistivity 14 μΩ cm.", "Measured on NiSi (Pnma): resistivity 10.5 μΩ cm (298 K).", "Measured on NiSi (Pnma): resistivity 20.2 μΩ cm (293 K)."], "ground_state": {"method": "r²SCAN", "program": "dft", "energy_above_hull_meV_per_atom": 61, "magnetic_order": "none"}, "notes_on_the_results": {"notes": ["In μΩ cm, the resistivity is 1207 times the transport coupling, λ_tr, over the square of the plasma energy in eV, times 0.92 for how fully 300 K excites the phonons, and times 0.90 for the rest: the current favours the states that scatter least, and the bands change within kT of the Fermi level. The rise with temperature and the value at 77 K are by Ziman's formula, which at 77 K lay 10 to 80% above the full Boltzmann equation in our tests.", "The wire is a square one along c, the best of three directions at right angles, whose walls scatter every electron diffusely. Wires in other directions may differ: in our two tests on cubic metals, they gave up to 7% more in NiAl, and about twice as much in ReO₃.", "The mean free path isn't scaled to the converged plasma energy, and its convergence with the mesh for the Fermi surface wasn't checked. With an eighth of the points on the mesh for the Fermi surface, the resistivity comes out 3% higher, and changes by up to 4% along single directions, and the wire's differs by 7%. The full mesh's density of states is within 3% of the converged one. The phonons' own mesh wasn't refined. At q = (0, 0.5, 0), q = (0, 0.5, 0.5), q = (0.5, 0.5, 0) and q = (0.5, 0.5, 0.5) in the reciprocal axes of the cell that is given, where a distortion would double the primitive cell, the phonons are merely interpolated, so an instability there could be missed.", "The remaining notes are on the crystal's structure and ground state.", "The crystal lies 61 meV per atom above another structure of this formula, a measured one (COD 2300558) in space group Pnma."]}, "run_times": {"this_property": ["r²SCAN single point (4 atoms, 200 k-points): 4 s on 4 vCPUs (AMD EPYC).", "r²SCAN relaxation (4 atoms, 840 k-points, 5 steps): 8 s on 4 vCPUs (AMD EPYC).", "r²SCAN relaxation (4 atoms, 4,480 k-points, 5 steps): 14 s on 16 vCPUs (AMD EPYC).", "r²SCAN DFPT electron–phonon coupling with its ground state, Boltzmann resistivity and Eliashberg equations (4 atoms, 648 k-points, 24-point q-mesh, 12,288-point fine k- and q-mesh): 47 min on 16 vCPUs (AMD EPYC).", "Together these used 13 vCPU-hours."]}}